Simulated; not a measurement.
{"formula": "EuZn2P2", "space_group": "P-3m1", "property": "relaxed structure and ground state", "method": {"name": "revPBE+D3", "program": "dft", "in_general": "The crystal is relaxed with density functional theory in a plane-wave PAW code, using revPBE+D3, with spin. That is revPBE, a GGA functional, with the D3(BJ) correction for dispersion forces. DFT starts from a learned potential's guess (PET-MAD or PET-OMat) where that lies near the starting structure, and from the starting structure too where the guess goes far. A few collinear magnetic orders are tried wherever a moment survives, and the relaxation keeps the starting symmetry unless such an order lowers it. All this is at 0 K, for perfectly ordered crystals, without zero-point energy, spin–orbit coupling or a Hubbard U."}, "notes": ["Eu's 4f electrons are in the valence. Functionals often place such levels poorly, and we haven't tested revPBE+D3 on them."], "structure": {"cell": {"a": 3.996, "c": 6.703}, "sites": [["Eu", "1a", 0, 0, 0], ["Zn", "2d", "1/3", "2/3", 0.3657], ["P", "2d", "1/3", "2/3", 0.7359]], "relaxed_in": "revPBE+D3", "starting_structure": "a calculated one from the Materials Project", "before_relaxation": {"space_group": "P-3m1", "cell": {"a": 4.064, "c": 6.911}, "sites": [["Eu", "1a", 0, 0, 0], ["Zn", "2d", "1/3", "2/3", 0.3659], ["P", "2d", "1/3", "2/3", 0.7298]]}}, "values": {"volume_Å3_per_atom": 18.54, "density_g_per_cm3": 6.17, "formation_energy_eV_per_atom": -0.747, "band_gap_eV": 0.0, "magnetic_order": "ferromagnetic", "net_spin_moment_μB_per_formula_unit": 7.0, "largest_atomic_spin_moment_μB": 6.68}, "notes_on_the_results": {"notes": ["Relaxed EuZn₂P₂: space group P-3m1, 5 atoms in the primitive cell, 18.54 Å³ per atom, 6.17 g/cm³", "Neighbours: Eu has 6 P at 2.91 Å and 6 Zn at 3.37 Å [EuP₆ octahedron, angles 87 to 93°]. Zn has 4 P (3 at 2.41 and 1 at 2.48 Å), 3 Zn at 2.93 Å and 3 Eu at 3.37 Å [ZnP₄ tetrahedron]. P has 4 Zn (3 at 2.41 and 1 at 2.48 Å) and 3 Eu at 2.91 Å. The shortest Eu–Eu distance is 4.00 Å.", "Formation energy: −0.747 eV per atom, from bcc Eu (space group Im-3m, antiferromagnetic in revPBE+D3), hcp Zn (space group P6_3/mmc) and black P (space group Cmce; measured enthalpies usually start from red P or else from white P, which lies higher).", "Magnetism: ferromagnetic, with a net moment of 7.00 μB per formula unit (μ₀M = 0.880 T). The moments within atomic spheres, whose radii are about 0.4 of each atom's shortest bond and so grow with it, are Eu 6.68 μB.", "This is the lowest state found from seven collinear starts. On the structure relaxed from parallel spins, rougher runs with fewer k-points give the states these energies in meV per Eu, by the share of Eu–Eu pairs that are opposed: parallel, 0; none at 4.00 Å, all at 6.70 Å and none at 6.92 Å, +9.1; 1/3 at 4.00 Å, none at 6.70 Å and 2/3 at 6.92 Å, +27; 2/3 at 4.00 Å, all at 6.70 Å and 2/3 at 6.92 Å, +38. With each relaxed and with the full k-points, the best other state lies 8.2 meV per Eu higher. The list leaves out further states, from +38 up.", "Band gap (revPBE+D3): none, as the valence and conduction bands overlap, by at least 0.46 eV. The density of states at the Fermi level, averaged over about 0.1 eV, is 0.20 per eV per atom. Its spin polarisation is 97%, in favour of the majority spin. It is a half-metal: the minority spin has a gap of 0.91 eV, with the Fermi level 0.84 eV above the gap's lower edge."]}, "run_times": {"this_calculation": ["revPBE+D3 single point, 8 runs (spin-polarised): from 5 s (5 atoms, 144 k-points) to 14 s (10 atoms, 588 k-points) on 4 vCPUs (AMD EPYC), summing to 63 s.", "revPBE+D3 single point, 5 runs (spin-polarised, light settings): from 6 s (10 atoms, 288 k-points) to 12 s (20 atoms, 144 k-points) on 16 vCPUs (AMD EPYC), summing to 42 s.", "revPBE+D3 relaxation (5 atoms, 450 k-points, spin-polarised, 6 steps): 11 s on 4 vCPUs (AMD EPYC).", "revPBE+D3 relaxation (10 atoms, 588 k-points, spin-polarised, 4 steps): 8 s on 16 vCPUs (AMD EPYC).", "revPBE+D3 single point with band energies, 2 runs (5 atoms, 1,176 k-points, spin-polarised): 7 s (bands at 320 k-points) and 16 s (bands at 944 k-points) on 16 vCPUs (AMD EPYC).", "revPBE+D3 single point with band energies, 2 runs (5 atoms, 1,176 k-points, spin-polarised): 10 s (bands at 1 k-point) and 11 s (bands at 33 k-points) on 4 vCPUs (AMD EPYC).", "s-dftd3, D3 dispersion energies at several volumes (5 atoms): 1 s on 4 vCPUs (AMD EPYC).", "Together these used 26 vCPU-minutes."]}}